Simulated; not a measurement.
{"formula": "SrPd5Sb2", "space_group": "Immm", "property": "electric field gradients and quadrupole couplings", "method": {"name": "r²SCAN", "program": "our DFT code", "known_error": "In our tests on 74 crystals, 83 quadrupole couplings of various elements lay typically 10% from the measured ones, and within 25% four times in five, though small ones can be far off."}, "notes": ["The gradients are for atoms at rest. Vzz is the tensor's principal value of largest size. A coupling is the size of eQVzz/h, for the isotope's tabulated quadrupole moment Q (Stone, IAEA, INDC(NDS)-0833, 2021). A site's number counts its element's sites in the structure's order.", "Spin–orbit coupling is left out, which can move the gradients at and beside Sb. In our tests it moved some heavy elements' by next to nothing, and Bi's in Bi₂Se₃ by over half."], "caution": "Some of these results are doubtful; see the notes after them.", "values": {"sites": {"Sr": {"Vzz_1e21_V_per_m2": 2.63, "asymmetry": 0.88, "isotope": "87Sr", "quadrupole_coupling_size_MHz": 19.4, "highest_NQR_line_MHz": 3.02}, "Pd1": {"Vzz_1e21_V_per_m2": 2.07, "asymmetry": 0.0, "isotope": "105Pd", "quadrupole_coupling_size_MHz": 33.1, "highest_NQR_line_MHz": 9.93}, "Pd2": {"Vzz_1e21_V_per_m2": -3.14, "asymmetry": 0.12, "isotope": "105Pd", "quadrupole_coupling_size_MHz": 50.1, "highest_NQR_line_MHz": 15.0}, "Sb": {"Vzz_1e21_V_per_m2": 15.5, "asymmetry": 0.84, "Vzz_axis": "along a", "isotope": "121Sb", "quadrupole_coupling_size_MHz": 204, "highest_NQR_line_MHz": 55.3}}}, "structure": {"cell": {"a": 4.182, "b": 7.343, "c": 10.516}, "sites": [["Sr", "2a", 0, 0, 0], ["Pd", "2d", 0.5, 0, 0.5], ["Pd", "8l", 0, 0.1885, 0.3611], ["Sb", "4j", 0.5, 0, 0.2548]], "relaxed_in": "r²SCAN", "starting_structure": "a calculated one from the Alexandria database"}, "ground_state": {"method": "r²SCAN", "program": "our DFT code", "energy_above_hull_meV_per_atom": 67, "magnetic_order": "none"}, "notes_on_the_results": {"notes": ["By Löwdin's projections, Sb's p orbital along the axis of Vzz holds 1.07 electrons, and the two across it 1.18 each on average. These counts move charge from anions to cations, so they compare only between sites with like neighbours, and to about 0.03 electron. In our tests an imbalance of under 0.2 electron followed the gradient poorly.", "The gradient at Pd1 and Pd2 is what is left of large parts that cancel. In our repeats of gradients over 0.3 × 10²¹ V/m² that passed our other checks, our DFT code's and VASP's sizes differed by over a quarter at 3 of 36 sites of Pd and 12 of 55 of Pt.", "At Sr, Pd1 and Pd2, a coarser mesh of k-points may change the gradient by up to a quarter, or by 0.04 × 10²¹ V/m² where it is small.", "Where the asymmetry is near 1, Vzz's sign and axis say little."]}, "run_times": {"this_property": ["Our DFT code, r²SCAN single point with electric field gradients, 2 runs (8 atoms): 12 s (1,215 k-points) and 19 s (2,400 k-points) on 16 vCPUs (AMD EPYC).", "Our DFT code, r²SCAN single point (8 atoms, 540 k-points): 35 s on 4 vCPUs (AMD EPYC).", "Together these used 11 vCPU-minutes."]}}